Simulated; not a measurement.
{"formula": "Ti4Ni2O", "space_group": "Fd-3m", "property": "core-level shift in X-ray photoemission", "of": {"line": "Ni 2p", "reference": "NiAl, in space group 221"}, "method": {"name": "r²SCAN without spin–orbit coupling, with a core electron lifted to the Fermi level on one atom in a supercell of 28 atoms, and the valence electrons relaxed (ΔSCF). Our own script subtracts the reference crystal's result", "program": "VASP 6.6.1", "known_error": "Our only tests on magnets were ten lines of Fe, Co, Ni, NiO, Co₃Sn₂S₂, CuBi₂O₄ and VN (to which r²SCAN gives moments), of which divalent Cu's lay 1.5 eV below the measured one, and the others from 0.7 below to 0.4 above, while in ionic oxides without moments most lines were about 1 eV too high."}, "notes": ["A positive shift is a higher binding energy than the reference's. The initial-state part is from the level's depth in the ground state, and the screening part is positive where the hole is screened less well than in the reference. Satellites, vibrations and surfaces are left out.", "The level's depth is from the crystal's own cell, and the screening part from two runs of the supercell with the same settings, with the hole and without. There the hole's atom is a species of its own, and the others may have softer PAW files.", "The reference was calculated at its measured structure.", "The remaining notes are on the crystal's structure and ground state.", "r²SCAN can give a metal moments that are too large, or that the real one lacks, and can choose the wrong order."], "values": {"binding_energy_from_the_fermi_level_eV": 852.77, "binding_energy_shift_eV": -0.03, "initial_state_part_eV": 0.24, "screening_part_eV": -0.27, "counted_from": "the Fermi level", "reference_counted_from": "the Fermi level"}, "structure": {"origin_choice": 2, "cell": {"a": 11.284}, "sites": [["Ti", "16c", 0, 0, 0], ["Ti", "48f", 0.4416, 0.125, 0.125], ["Ni", "32e", 0.207, 0.207, 0.207], ["O", "16d", 0.5, 0.5, 0.5]], "relaxed_in": "r²SCAN", "starting_structure": "a measured one from the Crystallography Open Database"}, "ground_state": {"method": "r²SCAN", "program": "our DFT code", "energy_above_hull_meV_per_atom": 0, "magnetic_order": "ferromagnetic"}, "notes_on_the_results": {"notes": ["The spins were started in the crystal's ferromagnetic order. The reference, NiAl, is calculated with no moments allowed, so any shift includes what the moments themselves do. The calculated moment on Ni, if it is real, would split the line into a multiplet. That is left out, since the level is averaged over both spins, so a spectrum's tallest peak may lie elsewhere."]}, "run_times": {"this_property": ["VASP, r²SCAN ground state with its core levels, 2 runs: 33 s (2 atoms, 8,788 k-points) and 43 min (28 atoms, 7×7×7 k-mesh, spin-polarised) on 16 vCPUs (Intel Xeon).", "VASP, r²SCAN ΔSCF core-level binding energy from a ground state and a core-hole run, 2 runs (4×4×4 k-mesh): 3.7 min (32 atoms) and 8.6 min (28 atoms, spin-polarised) on 16 vCPUs.", "Together these used 15 vCPU-hours.", "Its runs, timed or not, include those on its reference."]}}